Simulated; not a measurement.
{"formula": "BaMg2Si2O7", "space_group": "C2/c", "property": "electric field gradients and quadrupole couplings", "method": {"name": "r²SCAN", "program": "dft", "known_error": "In our tests on 74 crystals, 83 quadrupole couplings of various elements lay typically 10% from the measured ones, and within 25% four times in five, though small ones can be far off."}, "notes": ["The gradients are for atoms at rest. Vzz is the tensor's principal value of largest size. A coupling is the size of eQVzz/h, for the isotope's tabulated quadrupole moment Q (Stone, IAEA, INDC(NDS)-0833, 2021). A site's number counts its element's sites in the structure's order.", "The remaining notes are on the crystal's structure and ground state.", "The gap in r²SCAN is typically 20 to 30% too narrow, by our tests."], "caution": "Some of these results are doubtful; see the notes after them.", "structure": {"cell": {"a": 7.245, "b": 12.688, "c": 13.755, "beta": 90.21}, "sites": [["Ba", "8f", 0.1996, 0.0179, 0.1204], ["Mg", "4e", 0, 0.2293, 0.25], ["Mg", "4e", 0, 0.7691, 0.25], ["Mg", "8f", 0.0391, 0.235, 0.5095], ["Si", "8f", 0.1762, 0.3957, 0.6207], ["Si", "8f", 0.2142, 0.3729, 0.1337], ["O", "8f", 0.0049, 0.3204, 0.8654], ["O", "8f", 0.0762, 0.2741, 0.1138], ["O", "8f", 0.0911, 0.483, 0.1204], ["O", "8f", 0.1148, 0.1158, 0.9408], ["O", "8f", 0.1704, 0.1151, 0.2957], ["O", "8f", 0.222, 0.1418, 0.7536], ["O", "8f", 0.2514, 0.1394, 0.486]], "relaxed_in": "r²SCAN", "starting_structure": "a measured one from the Crystallography Open Database"}, "values": {"sites": {"Ba": {"Vzz_1e21_V_per_m2": -10.0, "asymmetry": 0.83, "isotope": "137Ba", "quadrupole_coupling_size_MHz": 57.3, "highest_NQR_line_MHz": 31.8}, "Mg1": {"Vzz_1e21_V_per_m2": -1.72, "asymmetry": 0.12, "Vzz_axis": "along c", "isotope": "25Mg", "quadrupole_coupling_size_MHz": 8.27, "highest_NQR_line_MHz": 2.47}, "Mg2": {"Vzz_1e21_V_per_m2": 0.36, "asymmetry": 0.33, "Vzz_axis": "at 46° to its shortest bond (to O)", "isotope": "25Mg", "quadrupole_coupling_size_MHz": 1.75, "highest_NQR_line_MHz": 0.515}, "Mg3": {"Vzz_1e21_V_per_m2": -0.58, "asymmetry": 0.39, "Vzz_axis": "at 38° to its shortest bond (to O)", "isotope": "25Mg", "quadrupole_coupling_size_MHz": 2.8, "highest_NQR_line_MHz": 0.817}, "Si1": {"Vzz_1e21_V_per_m2": -2.3, "asymmetry": 0.71}, "Si2": {"Vzz_1e21_V_per_m2": 2.37, "asymmetry": 0.86}, "O1": {"Vzz_1e21_V_per_m2": 3.2, "asymmetry": 0.29, "isotope": "17O", "quadrupole_coupling_size_MHz": 1.98, "highest_NQR_line_MHz": 0.585}, "O2": {"Vzz_1e21_V_per_m2": 4.22, "asymmetry": 0.7, "isotope": "17O", "quadrupole_coupling_size_MHz": 2.61, "highest_NQR_line_MHz": 0.726}, "O3": {"Vzz_1e21_V_per_m2": 6.64, "asymmetry": 0.53, "isotope": "17O", "quadrupole_coupling_size_MHz": 4.11, "highest_NQR_line_MHz": 1.17}, "O4": {"Vzz_1e21_V_per_m2": 4.06, "asymmetry": 0.25, "isotope": "17O", "quadrupole_coupling_size_MHz": 2.51, "highest_NQR_line_MHz": 0.745}, "O5": {"Vzz_1e21_V_per_m2": 4.12, "asymmetry": 0.38, "isotope": "17O", "quadrupole_coupling_size_MHz": 2.55, "highest_NQR_line_MHz": 0.744}, "O6": {"Vzz_1e21_V_per_m2": 3.93, "asymmetry": 0.42, "isotope": "17O", "quadrupole_coupling_size_MHz": 2.43, "highest_NQR_line_MHz": 0.707}, "O7": {"Vzz_1e21_V_per_m2": 4.3, "asymmetry": 0.12, "isotope": "17O", "quadrupole_coupling_size_MHz": 2.66, "highest_NQR_line_MHz": 0.796}}}, "ground_state": {"method": "r²SCAN", "program": "dft", "energy_above_hull_meV_per_atom": 3, "magnetic_order": "none"}, "notes_on_the_results": {"notes": ["Where the asymmetry is near 1, Vzz's sign and axis say little."]}, "run_times": {"this_property": ["r²SCAN single point with electric field gradients (48 atoms, 60 k-points): 15 s on 16 vCPUs (AMD EPYC)."]}}